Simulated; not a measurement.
{"formula": "FePaMoO6", "space_group": "P-31c", "property": "band gap", "method": {"name": "HSE06, without phonons or spin–orbit coupling", "program": "dft", "known_error": "In our tests on 44 magnetic insulators of 3d metals, HSE06 missed the measured gap, mostly an edge of absorption, by 0.7 eV on average, and was usually too wide."}, "notes": ["Spin–orbit coupling, which is left out, may narrow this gap, as it does those of UO₃'s forms by 0.4 to 1.0 eV (Wei et al., 2025).", "Without it, HSE06's gaps for four of those are 0.3 to 1.3 eV wider than the measured ones.", "An atomic sphere holds only a third to three quarters of a 4d or 5d ion's spin.", "The remaining notes are on the crystal's structure and ground state.", "Few compounds of Pa have been made, so a missing competing phase is likelier than usual.", "The gap in r²SCAN+U may be too narrow, but a U on Mo or W can also open a gap in a crystal that is really a metal.", "r²SCAN+U can choose the wrong magnetic order, or give one to a crystal that really has none."], "caution": "Some of these results are doubtful; see the notes after them.", "structure": {"cell": {"a": 5.39, "c": 8.731}, "sites": [["Fe", "2b", 0, 0, 0], ["Pa", "2c", "1/3", "2/3", 0.25], ["Mo", "2d", "2/3", "1/3", 0.25], ["O", "12i", 0.0221, 0.3404, 0.6261]], "relaxed_in": "r²SCAN+U (U = 2.5 eV on Fe and 2.7 eV on Mo)", "starting_structure": "a calculated one from the Alexandria database"}, "values": {"band_gap_eV": 0.8, "gap_type": "direct", "valence_top_at": "Γ", "conduction_bottom_at": "Γ", "least_direct_gap_eV": 0.8, "band_gap_with_spin_orbit_eV": null, "sizes_of_the_largest_moments_within_atomic_spheres_μB": {"Fe": 4.06, "Mo": 0.95}}, "ground_state": {"method": "r²SCAN+U", "program": "dft", "energy_above_hull_meV_per_atom": 201, "band_gap_eV": 0.67, "band_gap_with_spin_orbit_eV": 0.66, "magnetic_order": "ferrimagnetic"}, "notes_on_the_results": {"notes": ["Both edges belong to the minority spin.", "HSE06 can hold up moments and open a false gap in a compound of a 4d or 5d metal that is really a metal, as many ruthenates and molybdates are.", "HSE06 with spin–orbit coupling isn't set up here for magnets. The change that the coupling makes in r²SCAN+U would leave a gap of 0.79 eV, but what it does to this partly filled shell there needn't hold in HSE06."]}, "run_times": {"this_property": ["HSE06 single point with band energies, 2 runs (18 atoms, 48 k-points, bands at 4 k-points, spin-polarised): 1.8 to 1.9 min each on 16 vCPUs.", "PBEsol+U single point, 2 runs (18 atoms, 18 k-points, spin-polarised): 16 s each on 4 vCPUs (Intel Xeon).", "PBEsol+U search for the lowest filling of the orbitals (18 atoms, 18 k-points, spin-polarised, light settings): 83 s on 4 vCPUs (Intel Xeon).", "Together these used 68 vCPU-minutes."]}}